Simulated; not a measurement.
{"formula": "K2LaSbTe4", "space_group": "P2/m", "property": "Mössbauer parameters", "of": {"nucleus": "121Sb"}, "method": {"name": "r²SCAN+rVV10", "program": "dft", "known_error": "In our tests its isomer shifts missed 16 measured ones by 0.5 mm/s on average, and its quadrupole couplings missed 83 measured ones of various elements, three of them Sb's, by 10% in the median."}, "notes": ["The parameters are for atoms at rest. Velocities are for the γ ray of 37.13 keV. The coupling is eQVzz, for the ground level's tabulated quadrupole moment Q of −543 mb (Stone, IAEA, INDC(NDS)-0833, 2021).", "The isomer shift is against InSb, from the density at the nucleus by a straight line that is fitted to the measured shifts of 16 sites. In our tests that line put InSb itself at +0.47 mm/s, and not at zero. How well it ranks similar crystals hasn't been tested.", "Spin–orbit coupling is left out, which can move the gradients at and beside Sb and Te. In our tests it moved some heavy elements' by next to nothing, and Bi's in Bi₂Se₃ by over half.", "Where the asymmetry is near 1, the signs and Vzz's axis say little.", "The remaining notes are on the crystal's structure and ground state.", "The gap in r²SCAN+rVV10 is typically 20 to 30% too narrow, by our tests.", "With spin–orbit coupling a gap in r²SCAN+rVV10 is usually too narrow, so it needn't be nearer the real one than the gap without."], "values": {"sites": {"Sb": {"isomer_shift_mm_per_s": -7.21, "quadrupole_coupling_mm_per_s": 1.12, "Vzz_1e21_V_per_m2": 2.56, "asymmetry": 0.98}}}, "structure": {"cell": {"a": 7.971, "b": 4.571, "c": 8.514, "beta": 108.01}, "sites": [["K", "1a", 0, 0, 0], ["K", "1e", 0.5, 0.5, 0], ["La", "1f", 0, 0.5, 0.5], ["Sb", "1g", 0.5, 0, 0.5], ["Te", "2m", 0.2501, 0, 0.7173], ["Te", "2n", 0.2731, 0.5, 0.2882]], "relaxed_in": "r²SCAN+rVV10", "starting_structure": "a calculated one from the Alexandria database"}, "ground_state": {"method": "r²SCAN+rVV10", "program": "dft", "energy_above_hull_meV_per_atom": 17, "magnetic_order": "none"}, "notes_on_the_results": {"notes": ["At Sb the asymmetry is so near 1 that the quadrupole coupling and Vzz have no sign.", "By Löwdin's projections, Sb's valence shell holds 1.96 s and 2.56 p electrons, of which the p orbital along the axis of Vzz holds 0.83 electrons, and the two across it 0.86 each on average. These counts move charge from anions to cations, so they compare only between sites with like neighbours, and to about 0.03 electron. In our tests an imbalance of under 0.2 electron followed the gradient poorly. In a few test crystals an s electron was worth about −19 mm/s of shift, and a p electron +1."]}, "run_times": {"this_property": ["r²SCAN+rVV10 single point with electric field gradients (8 atoms, 140 k-points): 18 s on 4 vCPUs (Intel Xeon).", "r²SCAN+rVV10 single point (8 atoms, 140 k-points): 24 s on 4 vCPUs (Intel Xeon).", "Together these used 2.8 vCPU-minutes."]}}